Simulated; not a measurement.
{"formula": "YScSe3", "space_group": "Cmcm", "property": "Bader charges", "method": {"name": "r²SCAN, with Bader's analysis of the density", "program": "our DFT code", "known_error": "In our tests on over 100 crystals, our DFT code's and VASP's mean charges of an element differed by 0.01 e in the median, and by about 0.3 e at most, in perchlorates, where our DFT code's match a calculation with all the electrons."}, "notes": ["A Bader charge is not an oxidation state: in a salt it's usually smaller, and in an alloy it also counts how the atoms share the space.", "Our own script averages the atoms' charges, and gives any maximum of the density on a bond between two like atoms of a non-metal or metalloid to those atoms."], "caution": "The crystal's structure or ground state is in some doubt; see the notes after the results.", "structure": {"cell": {"a": 3.874, "b": 12.67, "c": 9.648}, "sites": [["Y", "4c", 0, 0.2519, 0.25], ["Sc", "4a", 0, 0, 0], ["Se", "4c", 0, 0.9142, 0.25], ["Se", "8f", 0, 0.3576, 0.5627]], "relaxed_in": "r²SCAN", "starting_structure": "a calculated one, made by putting other elements into a structure from the Materials Project or the Crystallography Open Database and relaxing it with the learned potential PET-OMat"}, "values": {"mean_charges_e": {"Y": 1.97, "Sc": 1.81, "Se": -1.26}, "mean_basin_volumes_Å3": {"Y": 15.3, "Sc": 10.7, "Se": 30.8}}, "ground_state": {"method": "r²SCAN", "program": "our DFT code", "energy_above_hull_meV_per_atom": 23, "magnetic_order": "none"}, "notes_on_the_results": {"notes": ["The remaining notes are on the crystal's structure and ground state.", "In r²SCAN, a gap as narrow as this crystal's is often half the real one, or less."]}, "run_times": {"this_property": ["Our DFT code, r²SCAN single point with Bader charges (10 atoms, 160 k-points): 22 s on 4 vCPUs (AMD EPYC)."]}}